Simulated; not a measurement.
{"property": "capture of carriers at a defect's level", "host": "wurtzite GaN", "formula": "GaN", "space_group": "P6_3mc", "defect": "Pd on a site of Ga", "symbol": "Pd_Ga", "level": "(0/-1)", "series": ["Capture at the levels of Pd_Ga in wurtzite GaN", "Capture at the (0/-1) level of Pd_Ga in wurtzite GaN, alone and with a neighbouring defect", "Capture at the (0/-1) level of defects on a site of Ga in wurtzite GaN", "Capture at the (0/-1) level of Pd on a cation's site, in several hosts"], "method": "Every value is calculated by DFT, and not measured, in our plane-wave PAW DFT code. Each is under its method's name: the screened hybrid HSE06; DD-r²SCAN, which is r²SCAN with a share of 1/ε∞ = 0.184 of unscreened exact exchange; the middle-range hybrid HISS; or plain r²SCAN, whose gap is too narrow. The cell has 156 sites, on r²SCAN's lattice, with one mean-value k-point and smooth cutoffs centred on 480 eV (HSE06 and HISS) and 510 eV (DD-r²SCAN and r²SCAN). Each charge's start came from a search of many sites, shapes and spins in r²SCAN and HSE06. HSE06 relaxed those starts. To find two states that a downhill path joins, one charge's structure is then given the other charge and relaxed. Each method relaxed both states at those spins, and followed each along the line through the minima, with closed shells kept unpolarised. Lower electronic states were searched for at both minima's structures, and not at the other points. The points take a looser SCF tolerance than the default, which moved a test's energy by under 0.2 meV. Where the carrier leaves its orbital on the defect, the difference of the two curves is extended as a straight line. Levels have Kumagai and Oba's correction (Phys. Rev. B 89, 195205), and count from that method's own band edges. The ions beyond the cell are added, as a second vibration that a point charge displaces, to the relaxation energies, Huang–Rhys factors, light, barriers and cross-sections. Cross-sections follow Alkauskas, Yan and Van de Walle (Phys. Rev. B 90, 075202), on each method's anharmonic curves. All take HSE06's electron–phonon coupling with the bands within 26 meV of the edge, uncorrected for the cell's charge, and a point charge's Sommerfeld factor at HSE06's harmonic mean mass. That analysis is by our own code. There is no spin–orbit coupling, dispersion term, vibrational entropy or narrowing of the gap by vibrations.", "lab_check": {"result": "This kind missed most of the marks that were set before it was compared with measurements. Only its levels passed. The figures are HSE06's, mostly for Si, Ge and GaN, and no gate oxide or silicon nitride was checked.", "levels": "Passed in HSE06 and DD-r²SCAN, and missed in the other two. 55 of 57 were found, and missed by 0.13 eV on average (10% of the gap), and by up to 0.67. DD-r²SCAN's missed by 0.13, HISS's by 0.18 and r²SCAN's by 0.28. Differences within a host missed by 0.14 eV, which is 90% of their mean size, though those over 0.2 eV had the right sign in 93% of pairs. The only three in oxides (Ga₂O₃ and ZnO) were all about 0.4 eV too shallow (34 to 71% of their depth). HSE06's gaps of GaN and AlN are 8% too narrow, and the other hybrids' 5 to 16% too wide. Oxides' gaps may be further off.", "relaxation_energies": "Missed. 20 were too large by 0.17 eV on average (53% of the measured mean), as an offset and not a factor, and the other hybrids' were larger still. In GaN about 0.07 eV of that comes from how the measured ones are defined. Changes within a host were good to 28%, and those over 0.1 eV had the right sign in 96% of pairs. Ten phonon energies were 37% too low, largely as they leave out the ions beyond the cell.", "light": "Missed. All 16 energies were too low, by 0.45 eV on average (17%; DD-r²SCAN's missed by 12% and HISS's by 11%) and by up to 1.3 in ZnO, though changes over 0.2 eV within a host all had the right sign. Ten widths in GaN were within 11% on average, but their order was unreliable.", "cross_sections": "Missed badly. 30 of 44 got a value. The 16 that release under three times their relaxation energy were off by a median factor of 10, and by up to 10⁵. The other 14 were off by a median factor of about 6,000, and by up to 10¹⁰ or more, nearly all too low, as were all 7 at attractive centres.", "barriers": "Missed. The cross-sections' own had a value for only 11, which missed by 0.02 eV on average, or as much as their size. Of the 16 classical barriers on the curves, 8 were under 0.1 eV, and the rest were 0.12 to 2.3 eV. So a high barrier or a small cross-section here doesn't show that the real capture is slow."}, "known_error": "A random sample, of 69 levels of 25 defects, was repeated in HSE06 in a cell about twice as large, at one k-point. In gaps over 2 eV the levels moved by 0.3% of the gap on average, the relaxation energies by 1.5% of their mean and the barriers by 5% of theirs. In narrower gaps those were 1.3%, 7% and 27%, the last mostly in a few cases. Cross-sections typically moved under twofold, but at worst by over 10⁵ (in Ge). By the later, fuller set of those repeats, about one in nine distances between the minima, and one in seven Huang–Rhys factors, moved by 10% or more. Searching 26 crossings in all coordinates changed their barriers by about 20% of their mean, and lowered 5 by over 0.1 eV. In a small cell, VASP's HSE06 repeated 172 sums of the two relaxation energies to 0.3% of their mean in the wider gaps, and to 0.5% in the narrower. In one more it ended in another electronic state, and was 55% higher. A barrier that rests on an extended curve is rough. Searching 47 defects again, with three times the random moves, found a state that was over 0.1 eV lower at 5 of their 154 stable charges (3%), all in oxides.", "definitions": "Q is the mass-weighted distance along the straight line from the higher charge's minimum (x = 0) to the lower's (x = 1). A charge's relaxation energy is its energy at the other's structure above its own minimum. Its phonon energy is from the cell's curvature along Q about that minimum, and its Huang–Rhys factor counts the phonons in its relaxation. A barrier on the curves is the least classical energy at which the two states meet, with the carrier at its band's edge. Tunnelling or a crossing off the line can make a real activation energy far lower, and a repulsive centre's field adds to it. Marcus's is (released − λ)²/4λ, for the mean relaxation energy λ, where the two are within twofold. A capture is inverted if it releases more than the final charge's relaxation energy. Light's energies are vertical ones, between the level and that band's edge. They're given where they lie in the gap and both charges keep the carrier on the defect, and don't show that it glows. A width is at half height, for a Gaussian. It takes one vibration along the line for all those in the cell, and so is narrower than they would give wherever soft and stiff ones both take part. A cross-section is for direct capture by many phonons alone, into one final structure, and is the coefficient over √(3kT/m), with the density-of-states mass. It leaves out capture through excited or hydrogen-like states, other vibrations, Auger capture and light, so a real one can be far larger. The carrier is taken to be in its band, though many oxides trap holes by themselves. A host's atom between the sites, with an empty site beside it, has sometimes just swung aside by about 1 Å, with its bonds whole. A small v is a vacancy.", "band_gap_eV": {"HSE06": 3.21, "DD-r²SCAN": 3.69, "HISS": 4.06, "r²SCAN": 2.36}, "level_above_valence_band_eV": {"HSE06": 2.02, "DD-r²SCAN": 2.25, "HISS": 2.2, "r²SCAN": 1.66}, "distance_between_the_minima_u½Å": {"HSE06": 1.25, "DD-r²SCAN": 1.28, "HISS": 1.13, "r²SCAN": 1.45}, "longest_move_of_an_atom_Å": {"HSE06": 0.17, "DD-r²SCAN": 0.17, "HISS": 0.16, "r²SCAN": 0.17}, "part_of_each_relaxation_energy_from_ions_beyond_the_cell_eV": 0.14, "states": [{"charge": 0, "net_spin_μB": 3, "structure_in_HSE06": "One Pd lies on a 4-fold site of Ga, with 4 N at 2.09 Å.", "relaxation_energy_eV": {"HSE06": 0.47, "DD-r²SCAN": 0.48, "HISS": 0.51, "r²SCAN": 0.43}, "phonon_energy_meV": {"HSE06": 43, "DD-r²SCAN": 42, "HISS": 50, "r²SCAN": 35}, "Huang_Rhys_factor": {"HSE06": 9.2, "DD-r²SCAN": 9.5, "HISS": 8.8, "r²SCAN": 9.9}}, {"charge": -1, "net_spin_μB": 2, "structure_in_HSE06": "One Pd lies on a 4-fold site of Ga, with 4 N at 2.13 to 2.20 Å.", "relaxation_energy_eV": {"HSE06": 0.49, "DD-r²SCAN": 0.49, "HISS": 0.53, "r²SCAN": 0.44}, "phonon_energy_meV": {"HSE06": 42, "DD-r²SCAN": 41, "HISS": 49, "r²SCAN": 34}, "Huang_Rhys_factor": {"HSE06": 9.7, "DD-r²SCAN": 10.0, "HISS": 9.5, "r²SCAN": 10.0}}], "electron_capture": {"reaction": "Pd_Ga(0) + e⁻ → Pd_Ga(-1)", "centre": "neutral", "energy_released_eV": {"HSE06": 1.19, "DD-r²SCAN": 1.44, "HISS": 1.85, "r²SCAN": 0.7}, "barrier_rests_on_an_extended_curve_in": "HSE06, DD-r²SCAN, HISS and r²SCAN", "barrier_on_the_curves_eV": {"r²SCAN": 0.04}, "Marcus's_barrier_eV": {"HSE06": 0.27, "DD-r²SCAN": 0.47, "HISS": 0.86, "r²SCAN": 0.04}, "emitted_light_eV": {"HSE06": 0.7, "DD-r²SCAN": 0.94, "HISS": 1.32, "r²SCAN": 0.26}, "its_width_at_0_K_eV": {"HSE06": 0.39, "DD-r²SCAN": 0.4, "HISS": 0.43}, "absorbed_light_that_frees_the_carrier_eV": {"HSE06": 1.66, "DD-r²SCAN": 1.91, "HISS": 2.36, "r²SCAN": 1.14}, "doubts_on_the_cross_section": "With the coupling at Pd_Ga(0) instead, HSE06 gives 6.2e-19 cm².", "direct_multiphonon_cross_section_at_300_K_cm²": {"HSE06": 3.8e-20, "DD-r²SCAN": 1.5e-21, "HISS": 6.5e-24, "r²SCAN": 3.2e-18}, "its_range_among_the_hybrids_in_decades": 3.8, "in_HSE06": {"coupling_eV_per_u½Å": 0.0015, "coupling_taken_at": "Pd_Ga(-1)", "Sommerfeld_factor_at_300_K": 1.0, "coefficient_at_300_K_cm³_per_s": 9.9e-13, "cross_section_cm²": {"150 K": 2.7e-20, "450 K": 6.9e-20}, "its_activation_energy_near_300_K_eV": 0.03}}, "hole_capture": {"reaction": "Pd_Ga(-1) + h⁺ → Pd_Ga(0)", "centre": "attractive", "energy_released_eV": {"HSE06": 2.02, "DD-r²SCAN": 2.25, "HISS": 2.2, "r²SCAN": 1.66}, "Marcus's_barrier_eV": {"HSE06": 1.25, "DD-r²SCAN": 1.61, "HISS": 1.36, "r²SCAN": 0.86}, "emitted_light_eV": {"HSE06": 1.55, "DD-r²SCAN": 1.78, "HISS": 1.7, "r²SCAN": 1.23}, "its_width_at_0_K_eV": {"HSE06": 0.38, "DD-r²SCAN": 0.38, "HISS": 0.4, "r²SCAN": 0.35}, "absorbed_light_that_frees_the_carrier_eV": {"HSE06": 2.51, "DD-r²SCAN": 2.75, "HISS": 2.74, "r²SCAN": 2.1}, "doubts_on_the_cross_section": "In HSE06 the capture releases over three times its relaxation energy, where one vibration gives far too little, and other routes usually take over. An attractive centre often captures much faster through its hydrogen-like states.", "direct_multiphonon_cross_section_at_300_K_cm²": {"HSE06": 3.4e-23, "DD-r²SCAN": "under 1e-24", "HISS": 3.8e-24, "r²SCAN": 1.5e-20}, "in_HSE06": {"coupling_eV_per_u½Å": 0.023, "coupling_taken_at": "Pd_Ga(0)", "Sommerfeld_factor_at_300_K": 12.0, "coefficient_at_300_K_cm³_per_s": 3.5e-16, "cross_section_cm²": {"150 K": 1.3e-23, "450 K": 2e-22}, "its_activation_energy_near_300_K_eV": 0.08}}, "agreement_between_methods": {"the_level_lies": {"in the gap's upper half": "HSE06, DD-r²SCAN, HISS and r²SCAN"}, "the_lower_barrier_on_the_curves_is": {"the electron's": "HSE06, DD-r²SCAN, HISS and r²SCAN"}, "the_electron's_capture_is": {"inverted": "HSE06, DD-r²SCAN, HISS and r²SCAN"}, "the_hole's_capture_is": {"inverted": "HSE06, DD-r²SCAN, HISS and r²SCAN"}, "range_of_λ_among_the_hybrids_as_percent_of_its_mean": 8}, "atoms_in_HSE06": {"orbital_that_takes_the_carrier": "By Löwdin's projections at x = 0.5 and one k-point, which can make like atoms differ, it has 44% on Pd1 (mostly d), 27% on N2 (mostly p), 6% on N1 (mostly p) and 5% on N3 (mostly p), and 2% on the half of the atoms that is furthest from the defect.", "bonds_and_near_distances_that_change_most_Å_from_0_to_-1": ["N1–N2 3.41 → 3.60", "N2–N3 3.41 → 3.59", "N2–N4 3.40 → 3.56", "N2–Pd1 2.086 → 2.200", "N2–Ga3 1.928 → 1.874", "N2–Ga2 1.928 → 1.876", "Ga1–N2 1.937 → 1.887", "N1–Pd1 2.086 → 2.131", "N3–Pd1 2.086 → 2.130"], "columns": "atom | place at x = 0, in Å from the defect's middle | move to x = 1, in Å | moments at x = 0 and 1, in μB | Bader charges likewise", "nearest_atoms": ["Pd1 | 0.00 0.00 0.00 | 0.00 0.05 -0.02 | 1.43 1.18 | 0.82 0.65", "N1 | 1.71 -0.98 -0.68 | 0.01 -0.04 0.00 | 0.29 0.17 | -1.49 -1.56", "N2 | 0.00 1.97 -0.68 | 0.00 0.16 -0.04 | 0.29 0.04 | -1.49 -1.65", "N3 | -1.71 -0.98 -0.68 | -0.01 -0.04 0.00 | 0.29 0.18 | -1.49 -1.55", "N4 | 0.00 0.00 2.09 | 0.00 -0.01 0.02 | 0.27 0.18 | -1.50 -1.55", "Ga1 | 0.00 1.85 -2.62 | 0.00 0.03 0.02 | 0.02 0.01 | 1.69 1.69", "Ga2 | 1.61 2.78 0.01 | -0.01 0.02 -0.01 | 0.02 0.01 | 1.69 1.69", "Ga3 | -1.61 2.78 0.01 | 0.01 0.02 -0.01 | 0.02 0.01 | 1.69 1.69"]}, "curves_in_HSE06": {"columns": "x | Q in u½Å | the cell's energy in eV above its own minimum, of Pd_Ga(0) | of Pd_Ga(-1). Brackets mark a point that the curve leaves out, as one charge's electrons are changing their state there or before it, and a dash one that wasn't obtained.", "points": ["-2.60 | -3.24 | 2.611 | –", "-1.94 | -2.41 | 1.411 | –", "-1.29 | -1.61 | 0.611 | –", "-0.64 | -0.80 | 0.147 | (0.802)", "0.00 | 0.00 | 0.000 | 0.342", "0.25 | 0.31 | 0.021 | 0.191", "0.50 | 0.62 | 0.084 | 0.084", "0.75 | 0.94 | 0.187 | 0.021", "1.00 | 1.25 | 0.327 | 0.000", "1.65 | 2.05 | 0.857 | 0.134", "2.37 | 2.96 | 1.706 | 0.588", "3.14 | 3.92 | 2.860 | 1.384", "3.98 | 4.97 | 4.358 | 2.582"]}, "host_crystal": {"primitive_cell_Å": ["3.1839 0.0000 0.0000", "-1.5920 2.7574 0.0000", "0.0000 0.0000 5.1846"], "supercell_matrix": [[3, -1, 1], [-2, -3, 2], [1, -2, -2]], "nearest_image_Å": 12.6, "means_over_directions_in_r²SCAN": {"optical_permittivity": 5.43, "static_permittivity": 9.95, "mean_longitudinal_optical_phonon_meV": 91}, "masses_of_one_band_and_valley_in_HSE06": {"electron": {"density_of_states": 0.2, "harmonic_mean": 0.2}, "hole": {"density_of_states": 1.4, "harmonic_mean": 0.51}}}, "run_times": ["HSE06 relaxation and search for lower electronic states in our DFT code (156 atoms): 23 s on one H100.", "HSE06 relaxation and search for lower electronic states in our DFT code, 2 runs (156 atoms): 25 to 60 s each on one H200.", "HSE06 in our DFT code: both charges' relaxations, the points of both curves, and the searches for lower electronic states (156 atoms): 258 s on one H200.", "HSE06 relaxation of the perfect supercell, and band edges in the primitive cell, in our DFT code (156 atoms): 19 s on one H200.", "HSE06 electron–phonon couplings with the band edges in our DFT code (156 atoms): 165 s on one H200.", "DD-r²SCAN in our DFT code: both charges' relaxations, the points of both curves, and the searches for lower electronic states (156 atoms): 311 s on one H200.", "DD-r²SCAN relaxation of the perfect supercell, and band edges in the primitive cell, in our DFT code (156 atoms): 17 s on one H200.", "HISS in our DFT code: both charges' relaxations, the points of both curves, and the searches for lower electronic states (156 atoms): 350 s on one H200.", "HISS relaxation of the perfect supercell, and band edges in the primitive cell, in our DFT code (156 atoms): 28 s on one H200.", "r²SCAN in our DFT code: both charges' relaxations, the points of both curves, and the searches for lower electronic states (156 atoms): 903 s on 32 vCPUs (AMD EPYC).", "r²SCAN relaxation of the perfect supercell, and band edges in the primitive cell, in our DFT code (156 atoms): 12 s on one H200."]}